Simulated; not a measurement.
{"formula": "CaMg(HAsO4)2·2H2O", "space_group": "P-1", "property": "refractive index and optical absorption", "method": {"name": "r²SCAN+rVV10 by independent particles, moved to HSE06's gap, without excitons, local fields, phonons or spin–orbit coupling", "program": "dft", "known_error": "In our tests on 54 crystals with direct gaps over 1.2 eV, it missed the refractive index measured below the gap by 3% on average, while Abbe numbers were about a quarter too high, and absorption near the edge was often only half the measured."}, "notes": ["Local fields would lower the index and the absorption most for light polarised perpendicular to its layers. In our tests on four layered semiconductors, that index less the one within the layers was 0.2 to 0.6 too high, so a large birefringence may be half the real one, and a small one many times too small or of the wrong sign.", "The onsets share the error of HSE06's gap. In our tests on 19 crystals other than halides to which it gave over 6 eV, HSE06 missed the measured gap, mostly an edge of absorption, by 0.65 eV on average, and was usually too narrow.", "The remaining notes are on the crystal's structure and ground state.", "The gap in r²SCAN+rVV10 is typically 20 to 30% too narrow, by our tests."], "structure": {"cell": {"a": 6.837, "b": 7.458, "c": 8.326, "alpha": 83.91, "beta": 82.8, "gamma": 82.06}, "sites": [["Ca", "2i", 0.133, 0.3924, 0.1701], ["Mg", "2i", 0.341, 0.6487, 0.4218], ["H", "2i", 0.149, 0.0995, 0.9435], ["H", "2i", 0.2166, 0.0117, 0.107], ["H", "2i", 0.2419, 0.9661, 0.6815], ["H", "2i", 0.2908, 0.0059, 0.3432], ["H", "2i", 0.4276, 0.718, 0.046], ["H", "2i", 0.499, 0.0828, 0.7333], ["As", "2i", 0.1642, 0.2701, 0.575], ["As", "2i", 0.3672, 0.6291, 0.8099], ["O", "2i", 0.0597, 0.6287, 0.3546], ["O", "2i", 0.135, 0.1157, 0.059], ["O", "2i", 0.162, 0.1864, 0.3975], ["O", "2i", 0.1805, 0.524, 0.9065], ["O", "2i", 0.2307, 0.0923, 0.7199], ["O", "2i", 0.3064, 0.7618, 0.6436], ["O", "2i", 0.3438, 0.405, 0.5663], ["O", "2i", 0.3622, 0.8955, 0.2921], ["O", "2i", 0.421, 0.516, 0.2112], ["O", "2i", 0.4258, 0.7825, 0.9368]], "relaxed_in": "r²SCAN+rVV10", "starting_structure": "a calculated one from the Open Quantum Materials Database"}, "values": {"refractive_index_at_long_wavelengths": 1.62, "electronic_permittivity": 2.61, "refractive_index_at_589_nm": 1.63, "refractive_index_at_589_nm_by_polarisation": {"at 35° from a": 1.62, "at 11° from c": 1.63, "at 44° from b": 1.64}, "birefringence_at_long_wavelengths": 0.024, "birefringence_at_589_nm": 0.024, "abbe_number": 63, "onset_of_direct_absorption_at_1_per_μm_eV": 6.44, "onset_above_band_gap_eV": 0.28, "onset_of_direct_absorption_at_10_per_μm_eV": 7.13, "direct_absorption_at_589_nm_per_μm": 0, "efficiency_of_an_ideal_solar_cell_0.5_μm_thick_by_direct_absorption_percent": 0.0}, "ground_state": {"method": "r²SCAN+rVV10", "program": "dft", "energy_above_hull_meV_per_atom": 14, "magnetic_order": "none"}, "notes_on_the_results": {"notes": ["Every transition is moved up by 1.31 eV, which makes the least direct gap 6.22 eV, as in HSE06. The band gap in HSE06 is 6.16 eV, and without phonons nothing is absorbed between the two.", "The transition across r²SCAN+rVV10's least direct gap, at Γ, is weak: its Kane energy 2|p|²/m is 0.44 eV, as a mean over polarisations. The first transition at that point whose mean Kane energy is 1 eV or more lies 0.21 eV higher.", "Some polarisation reaches 1 per μm at 6.28 eV, and at 6.59 eV all of them do, a spread of 0.31 eV. The first polarisation lies at 36° from c and the last at 44° from a, 83° apart.", "Up to 13 eV, the mean ε₂, smoothed by 0.1 eV, has a peak of 3.0 at 11.1 eV."]}, "run_times": {"this_property": ["HSE06 single point with band energies (40 atoms, 18 k-points, bands at 7 k-points): 45 s on 16 vCPUs (Intel Xeon).", "r²SCAN+rVV10 single point with independent-particle optics (40 atoms, 48 k-points, 226 bands, k·p interpolation between the k-points): 87 s on 16 vCPUs (Intel Xeon).", "r²SCAN+rVV10 single point with independent-particle optics (40 atoms, 48 k-points, 1 k-point for the optics, 77 empty bands): 36 s on 16 vCPUs (Intel Xeon).", "Together these used 45 vCPU-minutes."]}}